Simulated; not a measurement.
{"formula": "Sc5Co4Pt", "space_group": "P4/mmm", "property": "plasma frequency and Fermi velocity", "method": {"name": "r²SCAN", "program": "The DFT code and BoltzTraP2 26.3.1", "known_error": "In our tests on 28 metals, its plasma frequencies missed the measured ones by 13% in the median and were mostly too high, most of all in the magnets Fe and FeSn, at 1.7 and 2.6 times the measured."}, "notes": ["BoltzTraP2 interpolated the bands from 144 irreducible k-points. The sums over the Fermi surface are at 300 K, without spin–orbit coupling. The plasma frequency is Drude's, unscreened. All electrons are taken to have one mean free path λ, which isn't calculated. Correlations that make electrons heavier are left out.", "These are the figures of the magnetic order that is given, and can change much with that order.", "The remaining notes are on the crystal's structure and ground state.", "r²SCAN puts the magnetic metals Cr, Fe and Co too low in energy beside many of their compounds, so one that has been made can seem unstable, most of all where that element is among its competing phases.", "r²SCAN can give a metal moments that are too large, or that the real one lacks, and can choose the wrong order."], "structure": {"cell": {"a": 3.178, "c": 15.821}, "sites": [["Sc", "1a", 0, 0, 0], ["Sc", "2g", 0, 0, 0.1966], ["Sc", "2g", 0, 0, 0.3929], ["Co", "2h", 0.5, 0.5, 0.0993], ["Co", "2h", 0.5, 0.5, 0.2987], ["Pt", "1d", 0.5, 0.5, 0.5]], "relaxed_in": "r²SCAN", "starting_structure": "a calculated one from the Alexandria database"}, "values": {"plasma_frequency_eV": 4.54, "rms_fermi_velocity_1e5_m_per_s": 5.98, "resistivity_times_mean_free_path_1e-16_ohm_m2": 15.9, "lowest_plasma_frequency_eV": 4.2, "highest_plasma_frequency_eV": 4.69, "resistivity_times_mean_free_path_along_best_axis_1e-16_ohm_m2": 14.7, "resistivity_times_mean_free_path_along_worst_axis_1e-16_ohm_m2": 19.1, "spin_polarisation_of_current_percent": 61}, "ground_state": {"method": "r²SCAN", "program": "dft", "energy_above_hull_meV_per_atom": 19, "magnetic_order": "ferromagnetic"}, "notes_on_the_results": {"notes": ["The plasma frequency is 4.69 eV in the ab plane and 4.20 along c, with a root mean square of 4.54.", "The resistivity times λ is 14.7 × 10⁻¹⁶ Ω m² in the ab plane and 19.1 along c, with a harmonic mean of 15.9.", "The mean plasma frequency is 4.07 eV for the majority spin and 2.00 eV for the minority spin, which add in squares. In these sums the two spins have 0.23 and 0.13 states per eV and atom, with root-mean-square velocities of 6.71 and 4.40 × 10⁵ m/s. With one relaxation time, the current's spin polarisation is 61%, in favour of the majority spin."]}, "run_times": {"this_property": ["r²SCAN single point with band energies, 3 runs (10 atoms, 576 k-points, spin-polarised): from 17 s (bands at 63 k-points) to 39 s (bands at 320 k-points) on 16 vCPUs (AMD EPYC), summing to 76 s.", "BoltzTraP2, band interpolation and Boltzmann transport, 2 runs (10 atoms): 22 s (15 bands, 63 irreducible k-points) and 27 s (18 bands, 144 irreducible k-points) on 4 vCPUs (Intel Xeon).", "Together these used 24 vCPU-minutes."]}}